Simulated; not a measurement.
{"formula": "Fe2MnGa", "space_group": "P4/mmm", "property": "surface energy and work function", "of": {"face": "(1 1 1)", "termination": "Fe2MnGa, with Fe2MnGa at 2.13 Å beneath it as cut"}, "method": {"name": "r²SCAN on a slab", "program": "dft", "known_error": "In our r²SCAN tests on four faces of Fe and Ni, work functions were 0.25 to 1.0 eV too low, and Fe's mean surface energy matched measurement; other magnets' are untested."}, "notes": ["The slab was started in the crystal's magnetic order, and no other was tried at the face.", "The surface stress is rough: in our test on one face of a metal, it went from 0.8 to 1.9 N/m with the mesh and the thickness.", "The moments are sizes, for each element's outermost atoms, however deep those lie. Each is within a sphere whose radius is about 0.4 of its atom's shortest bond, so a change in that bond at the face changes the value by that alone.", "The cut breaks 16.9 Fe–Ga (2.66 Å), 16.9 Fe–Mn (2.66 Å), 8.4 Fe–Fe (2.54 Å) and 8.4 Mn–Ga (2.54 Å) bonds per nm², for the two new faces together.", "The slab is bare and stoichiometric. A learned potential (PET-OMat) chose its cut and starting positions, from which r²SCAN relaxed it. A reconstruction may have been missed, and no other thickness was tried.", "The remaining notes are on the crystal's structure and ground state.", "r²SCAN puts the magnetic metals Cr, Fe and Co too low in energy beside many of their compounds, so one that has been made can seem unstable, most of all where that element is among its competing phases.", "r²SCAN can give a metal moments that are too large, or that the real one lacks, and can choose the wrong order."], "structure": {"cell": {"a": 3.588, "c": 3.919}, "sites": [["Fe", "2e", 0, 0.5, 0.5], ["Mn", "1a", 0, 0, 0], ["Ga", "1c", 0.5, 0.5, 0]], "relaxed_in": "r²SCAN", "starting_structure": "a calculated one from the Open Quantum Materials Database", "slab": {"atoms": 20, "thickness_A": 10.6, "surface_cell": {"a": 5.07, "b": 5.31, "gamma": 61.5}}}, "values": {"surface_energy_J_per_m2": 1.82, "work_function_eV": 4.55, "tensile_surface_stress_averaged_over_directions_N_per_m": 1.1, "outer_atoms_move_out_from_slab_middle_A": {"Mn": 0.11, "Fe": -0.11, "Ga": 0.16}, "moment_within_spheres_of_topmost_atoms_μB": {"Mn": 3.7, "Fe": 2.83}, "their_moment_within_spheres_in_the_crystal_μB": {"Mn": 3.16, "Fe": 2.67}}, "ground_state": {"method": "r²SCAN", "program": "dft", "energy_above_hull_meV_per_atom": 30, "magnetic_order": "ferromagnetic"}, "run_times": {"this_property": ["The learned potential PET-OMat, first guess at the structure, which DFT may not use (4 atoms): 5 s on 4 vCPUs (AMD EPYC).", "The learned potential PET-OMat, screening and relaxations of candidate slabs, 3 runs (at most 96 atoms): from 17 s (1 face) to 67 s (13 faces) on 16 vCPUs (Intel Xeon), summing to 1.8 min.", "r²SCAN relaxation in a fixed cell, 3 runs (spin-polarised, cell with vacuum): from 34 s (12 atoms, 121 k-points, 5 steps) to 36 s (20 atoms, 64 k-points, 5 steps) on 16 vCPUs (Intel Xeon), summing to 1.7 min.", "r²SCAN single point, 3 runs (spin-polarised, cell with vacuum): from 25 s (12 atoms, 256 k-points) to 47 s (20 atoms, 121 k-points) on 16 vCPUs (Intel Xeon), summing to 1.9 min.", "r²SCAN single point, 3 runs (4 atoms, spin-polarised): from 22 s (4,352 k-points) to 2.0 min (3,751 k-points) on 4 vCPUs, summing to 3.0 min.", "Together these used 98 vCPU-minutes.", "These runs were for 3 cuts of its faces together."]}}